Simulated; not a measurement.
{"formula": "LiBaGaAs2", "space_group": "C2/m", "property": "effective masses", "method": {"name": "r²SCAN without spin–orbit coupling or phonons, as the bare bands' conductivity masses, averaged over each edge's carriers at 300 K", "program": "The DFT code and BoltzTraP2 26.3.1", "known_error": "In our tests against HSE06 with spin–orbit coupling, r²SCAN's mean masses were 8% off for the electrons of 12 semiconductors and 13% off for the holes of nine, which were mostly too light."}, "notes": ["A carrier's mass is the harmonic mean over directions.", "The distance to the next band is the least at one k-point, among the states within 0.1 eV of the edge.", "Coordinates of k are in the reciprocal axes of the conventional cell."], "values": {"electron_mass_mₑ": 0.33, "electron_masses_by_direction_mₑ": {"along b": 0.12, "at 4° from the normal to the bc plane": 1.3, "at 4° from c": 2.6}, "electron_density_of_states_mass_mₑ": 1.1, "effective_density_of_conduction_states_at_300_K_per_cm3": 3e+19, "conduction_bottom_at": "zone-boundary point k = (1, 0, 0)", "distance_to_the_next_conduction_band_eV": 0.2, "hole_mass_mₑ": 0.34, "hole_masses_by_direction_mₑ": {"along a": 0.16, "normal to the ab plane": 0.53, "along b": 1.7}, "hole_density_of_states_mass_mₑ": 0.8, "effective_density_of_valence_states_at_300_K_per_cm3": 1.8e+19, "valence_top_at": "Γ", "distance_to_the_next_valence_band_eV": 0.01}, "structure": {"cell": {"a": 13.263, "b": 4.212, "c": 10.232, "beta": 122.23}, "sites": [["Li", "4i", 0.1437, 0, 0.4295], ["Ba", "4i", 0.3175, 0, 0.8499], ["Ga", "4i", 0.4663, 0, 0.3188], ["As", "4i", 0.0541, 0, 0.8406], ["As", "4i", 0.3378, 0, 0.4258]], "relaxed_in": "r²SCAN", "starting_structure": "a calculated one from the Alexandria database"}, "ground_state": {"method": "r²SCAN", "program": "dft", "energy_above_hull_meV_per_atom": 0, "magnetic_order": "none"}, "notes_on_the_results": {"notes": ["The conduction band comes within 0.02 eV of its bottom at Γ too.", "The remaining notes are on the crystal's structure and ground state.", "At its size, the gap in r²SCAN is typically 20 to 40% too narrow, by our tests, and can be under half the real one."]}, "run_times": {"this_property": ["r²SCAN single point with band energies, 5 runs (10 atoms, 108 k-points): from 10 s (bands at 69 k-points) to 30 s (bands at 320 k-points) on 16 vCPUs (Intel Xeon), summing to 1.7 min.", "r²SCAN single point with band energies, 2 runs (10 atoms, 108 k-points): 13 s (bands at 1 k-point) and 23 s (bands at 48 k-points) on 4 vCPUs (Intel Xeon).", "BoltzTraP2, band interpolation and Boltzmann transport (10 atoms, 5 bands, 598 irreducible k-points): 24 s on 4 vCPUs (AMD EPYC).", "Together these used 31 vCPU-minutes."]}}